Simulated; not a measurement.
{"material": "amorphous Nb₀.₈Ge₀.₂O₂.₄ on 4H-SiC", "family": "amorphous insulators on GaN and silicon carbide", "design": {"channel": "4H-SiC", "host": "Nb", "guest": "Ge", "share": 0.2, "nitrogen": 0}, "what": "one periodic stack of amorphous Nb₀.₈Ge₀.₂O₂.₄ and 4H-SiC(0001), with two interfaces", "formula": "Nb24C120Ge6H24O84Si120", "method": "Quenched from the melt with the learned potential PET-MAD, and partly relaxed in r²SCAN with the channel's inner planes held. The barriers use this stack's line-up, HSE06 edges for the channel, and dielectric-dependent PBE0 edges for the vibrating glass. The channel is two mirrored halves, whose backs are capped with hydrogen and face each other across a gap.", "check_against_measurements": {"summary": "Barriers for holes were compared with 18 photoemission values from three groups, mostly of simple oxides on GaN. A change of insulator within one group's values was 0.63 eV off, against 1.03 eV for predicting no change, but among the metal oxides alone it was hardly better than predicting no change. Barriers for electrons failed the same check (1.6 eV off, no better than no change), and oxynitrides, the interface's own dipole and the other properties are unchecked.", "properties": {"barrier for holes": {"bar": "missed, with an error in a change of 0.63 eV, where 0.5 was allowed and predicting no change gives 1.03", "least_change_taken_as_resolved": "0.65 eV"}}, "failed": {"barrier for electrons": "an error in a change of 1.63 eV, against a bar of 0.50 and 1.60 for predicting no change"}}, "known_limit": "Against 12 measured cases on GaN and SiC, ten of this method's conduction edges were within about 0.8 eV, as often high as low. MgO's was about 3 eV too low, and that of an oxide of Al and Ti 1.5 eV too high. So a change in the barrier for electrons between insulators was no better than predicting none.", "caveats": ["By our own rule, a cell is partly crystallised if its cations' strongest Bragg peak is over half a perfect crystal's. Glassy ones have 0.15 to 0.4 of it, and some lie between.", "The hybrid's gaps of these glasses can miss those of real films by about 2 eV either way. Silica's is 9.9 eV against a measured 8.9 (Afanas'ev and Stesmans, 2000), and MgO's barriers on GaN are 2.3 eV for holes and 0.1 for electrons, against a measured 1.2 and 2.8 (Supardan and colleagues, 2019)."], "quench_ps": 14.4, "partly_crystallised": false, "strongest_bragg_peak_of_the_cations": 0.321, "barriers_ev": {"electrons": 0.051, "holes": 2.439}, "r2scan_gap_at_one_k_point_ev": 2.189, "largest_force_left_ev_angstrom": 0.154, "structure_from_learned_potential": {"lattice_angstrom": [[9.228, 5.328, 0.0], [-9.228, 5.328, 0.0], [0.0, 0.0, 53.311]], "sites_fractional": [["Si", 0.9972, 0.5052, 0.5153], ["Si", 0.1711, 0.838, 0.513], ["Si", 0.9984, 0.9998, 0.5123], ["Si", 0.1689, 0.3357, 0.5139], ["Si", 0.3351, 0.6702, 0.5143], ["Si", 0.33, 0.1663, 0.515], ["Si", 0.5027, 0.4954, 0.5154], ["Si", 0.6663, 0.8313, 0.5138], ["Si", 0.5049, 0.0029, 0.5142], ["Si", 0.6662, 0.3328, 0.5127], ["Si", 0.8369, 0.6678, 0.5133], ["Si", 0.8324, 0.1693, 0.5145], ["C", 0.1671, 0.6681, 0.5028], ["C", 0.3376, 0.0041, 0.5026], ["C", 0.1658, 0.1676, 0.5019], ["C", 0.3375, 0.5025, 0.5033], ["C", 0.5015, 0.8349, 0.5021], ["C", 0.4975, 0.3303, 0.5023], ["C", 0.667, 0.6647, 0.5029], ["C", 0.8319, 0.0009, 0.5027], ["C", 0.6681, 0.1679, 0.5016], ["C", 0.8325, 0.5001, 0.5016], ["C", 0.0025, 0.8351, 0.5014], ["C", 0.0011, 0.3375, 0.5037], ["Si", 0.1665, 0.6666, 0.4671], ["Si", 0.3345, 0.0012, 0.467], ["Si", 0.1668, 0.1669, 0.4667], ["Si", 0.3346, 0.5007, 0.4673], ["Si", 0.5001, 0.8336, 0.4669], ["Si", 0.4991, 0.3326, 0.4669], ["Si", 0.6661, 0.6658, 0.4671], ["Si", 0.8327, 0.0002, 0.4669], ["Si", 0.6668, 0.1667, 0.4666], ["Si", 0.8333, 0.4999, 0.4666], ["Si", 0.0004, 0.8335, 0.4664], ["Si", 1.0, 0.3343, 0.4674], ["C", 0.1667, 0.5, 0.4551], ["C", 0.3333, 0.8333, 0.4551], ["C", 0.1667, 1.0, 0.4551], ["C", 0.3333, 0.3333, 0.4551], ["C", 0.5, 0.6667, 0.4551], ["C", 0.5, 0.1667, 0.4551], ["C", 0.6667, 0.5, 0.4551], ["C", 0.8333, 0.8333, 0.4551], ["C", 0.6667, 1.0, 0.4551], ["C", 0.8333, 0.3333, 0.4551], ["C", 0.0, 0.6667, 0.4551], ["C", 0.0, 0.1667, 0.4551], ["Si", 0.1667, 0.5, 0.4196], ["Si", 0.3333, 0.8333, 0.4196], ["Si", 0.1667, 1.0, 0.4196], ["Si", 0.3333, 0.3333, 0.4196], ["Si", 0.5, 0.6667, 0.4196], ["Si", 0.5, 0.1667, 0.4196], ["Si", 0.6667, 0.5, 0.4196], ["Si", 0.8333, 0.8333, 0.4196], ["Si", 0.6667, 1.0, 0.4196], ["Si", 0.8333, 0.3333, 0.4196], ["Si", 0.0, 0.6667, 0.4196], ["Si", 0.0, 0.1667, 0.4196], ["C", 0.1667, 0.6667, 0.4078], ["C", 0.3333, 0.0, 0.4078], ["C", 0.1667, 0.1667, 0.4078], ["C", 0.3333, 0.5, 0.4078], ["C", 0.5, 0.8333, 0.4078], ["C", 0.5, 0.3333, 0.4078], ["C", 0.6667, 0.6667, 0.4078], ["C", 0.8333, 0.0, 0.4078], ["C", 0.6667, 0.1667, 0.4078], ["C", 0.8333, 0.5, 0.4078], ["C", 0.0, 0.8333, 0.4078], ["C", 0.0, 0.3333, 0.4078], ["Si", 0.1667, 0.6667, 0.3723], ["Si", 0.3333, 0.0, 0.3723], ["Si", 0.1667, 0.1667, 0.3723], ["Si", 0.3333, 0.5, 0.3723], ["Si", 0.5, 0.8333, 0.3723], ["Si", 0.5, 0.3333, 0.3723], ["Si", 0.6667, 0.6667, 0.3723], ["Si", 0.8333, 0.0, 0.3723], ["Si", 0.6667, 0.1667, 0.3723], ["Si", 0.8333, 0.5, 0.3723], ["Si", 0.0, 0.8333, 0.3723], ["Si", 0.0, 0.3333, 0.3723], ["C", 1.0, 0.5, 0.3607], ["C", 0.1667, 0.8333, 0.3607], ["C", 0.0, 0.0, 0.3607], ["C", 0.1667, 0.3333, 0.3607], ["C", 0.3333, 0.6667, 0.3607], ["C", 0.3333, 0.1667, 0.3607], ["C", 0.5, 0.5, 0.3607], ["C", 0.6667, 0.8333, 0.3607], ["C", 0.5, 1.0, 0.3607], ["C", 0.6667, 0.3333, 0.3607], ["C", 0.8333, 0.6667, 0.3607], ["C", 0.8333, 0.1667, 0.3607], ["Si", 1.0, 0.5, 0.3251], ["Si", 0.1667, 0.8333, 0.3251], ["Si", 0.0, 0.0, 0.3251], ["Si", 0.1667, 0.3333, 0.3251], ["Si", 0.3333, 0.6667, 0.3251], ["Si", 0.3333, 0.1667, 0.3251], ["Si", 0.5, 0.5, 0.3251], ["Si", 0.6667, 0.8333, 0.3251], ["Si", 0.5, 1.0, 0.3251], ["Si", 0.6667, 0.3333, 0.3251], ["Si", 0.8333, 0.6667, 0.3251], ["Si", 0.8333, 0.1667, 0.3251], ["C", 0.1667, 0.6667, 0.3133], ["C", 0.3333, 0.0, 0.3133], ["C", 0.1667, 0.1667, 0.3133], ["C", 0.3333, 0.5, 0.3133], ["C", 0.5, 0.8333, 0.3133], ["C", 0.5, 0.3333, 0.3133], ["C", 0.6667, 0.6667, 0.3133], ["C", 0.8333, 0.0, 0.3133], ["C", 0.6667, 0.1667, 0.3133], ["C", 0.8333, 0.5, 0.3133], ["C", 0.0, 0.8333, 0.3133], ["C", 0.0, 0.3333, 0.3133], ["H", 0.1667, 0.6667, 0.2932], ["H", 0.3333, 0.0, 0.2932], ["H", 0.1667, 0.1667, 0.2932], ["H", 0.3333, 0.5, 0.2932], ["H", 0.5, 0.8333, 0.2932], ["H", 0.5, 0.3333, 0.2932], ["H", 0.6667, 0.6667, 0.2932], ["H", 0.8333, 0.0, 0.2932], ["H", 0.6667, 0.1667, 0.2932], ["H", 0.8333, 0.5, 0.2932], ["H", 0.0, 0.8333, 0.2932], ["H", 0.0, 0.3333, 0.2932], ["Si", 0.9996, 0.5022, 0.0004], ["Si", 0.1615, 0.8365, 0.9975], ["Si", 0.0037, 0.0127, 0.9992], ["Si", 0.1697, 0.3426, 0.0009], ["Si", 0.3337, 0.6713, 0.001], ["Si", 0.3353, 0.1728, 0.0002], ["Si", 0.5062, 0.5043, 0.0001], ["Si", 0.6615, 0.8334, 0.0002], ["Si", 0.5009, 0.9991, 0.9989], ["Si", 0.6698, 0.3425, 0.9998], ["Si", 0.8356, 0.6765, 0.0019], ["Si", 0.8338, 0.1744, 0.9989], ["C", 0.1649, 0.6714, 0.0111], ["C", 0.3323, 0.0017, 0.0098], ["C", 0.1697, 0.1743, 0.0121], ["C", 0.3381, 0.5057, 0.0119], ["C", 0.4987, 0.836, 0.0128], ["C", 0.5019, 0.336, 0.012], ["C", 0.6673, 0.6712, 0.0128], ["C", 0.8323, 0.0047, 0.0102], ["C", 0.666, 0.1716, 0.0106], ["C", 0.8355, 0.5063, 0.0123], ["C", 0.0026, 0.8439, 0.0114], ["C", 0.0004, 0.3369, 0.0122], ["Si", 0.1661, 0.668, 0.0469], ["Si", 0.3329, 0.9997, 0.0464], ["Si", 0.1671, 0.1678, 0.0473], ["Si", 0.3346, 0.501, 0.0473], ["Si", 0.4998, 0.8338, 0.0475], ["Si", 0.5004, 0.3335, 0.0473], ["Si", 0.6663, 0.6673, 0.0476], ["Si", 0.8333, 0.0009, 0.0466], ["Si", 0.6664, 0.1675, 0.0466], ["Si", 0.8337, 0.5006, 0.0474], ["Si", 0.0011, 0.8357, 0.047], ["Si", 0.9998, 0.3336, 0.0474], ["C", 0.1667, 0.5, 0.0589], ["C", 0.3333, 0.8333, 0.0589], ["C", 0.1667, 1.0, 0.0589], ["C", 0.3333, 0.3333, 0.0589], ["C", 0.5, 0.6667, 0.0589], ["C", 0.5, 0.1667, 0.0589], ["C", 0.6667, 0.5, 0.0589], ["C", 0.8333, 0.8333, 0.0589], ["C", 0.6667, 1.0, 0.0589], ["C", 0.8333, 0.3333, 0.0589], ["C", 0.0, 0.6667, 0.0589], ["C", 0.0, 0.1667, 0.0589], ["Si", 0.1667, 0.5, 0.0945], ["Si", 0.3333, 0.8333, 0.0945], ["Si", 0.1667, 1.0, 0.0945], ["Si", 0.3333, 0.3333, 0.0945], ["Si", 0.5, 0.6667, 0.0945], ["Si", 0.5, 0.1667, 0.0945], ["Si", 0.6667, 0.5, 0.0945], ["Si", 0.8333, 0.8333, 0.0945], ["Si", 0.6667, 1.0, 0.0945], ["Si", 0.8333, 0.3333, 0.0945], ["Si", 0.0, 0.6667, 0.0945], ["Si", 0.0, 0.1667, 0.0945], ["C", 0.1667, 0.6667, 0.1063], ["C", 0.3333, 0.0, 0.1063], ["C", 0.1667, 0.1667, 0.1063], ["C", 0.3333, 0.5, 0.1063], ["C", 0.5, 0.8333, 0.1063], ["C", 0.5, 0.3333, 0.1063], ["C", 0.6667, 0.6667, 0.1063], ["C", 0.8333, 0.0, 0.1063], ["C", 0.6667, 0.1667, 0.1063], ["C", 0.8333, 0.5, 0.1063], ["C", 0.0, 0.8333, 0.1063], ["C", 0.0, 0.3333, 0.1063], ["Si", 0.1667, 0.6667, 0.1417], ["Si", 0.3333, 0.0, 0.1417], ["Si", 0.1667, 0.1667, 0.1417], ["Si", 0.3333, 0.5, 0.1417], ["Si", 0.5, 0.8333, 0.1417], ["Si", 0.5, 0.3333, 0.1417], ["Si", 0.6667, 0.6667, 0.1417], ["Si", 0.8333, 0.0, 0.1417], ["Si", 0.6667, 0.1667, 0.1417], ["Si", 0.8333, 0.5, 0.1417], ["Si", 0.0, 0.8333, 0.1417], ["Si", 0.0, 0.3333, 0.1417], ["C", 1.0, 0.5, 0.1534], ["C", 0.1667, 0.8333, 0.1534], ["C", 0.0, 0.0, 0.1534], ["C", 0.1667, 0.3333, 0.1534], ["C", 0.3333, 0.6667, 0.1534], ["C", 0.3333, 0.1667, 0.1534], ["C", 0.5, 0.5, 0.1534], ["C", 0.6667, 0.8333, 0.1534], ["C", 0.5, 1.0, 0.1534], ["C", 0.6667, 0.3333, 0.1534], ["C", 0.8333, 0.6667, 0.1534], ["C", 0.8333, 0.1667, 0.1534], ["Si", 1.0, 0.5, 0.1889], ["Si", 0.1667, 0.8333, 0.1889], ["Si", 0.0, 0.0, 0.1889], ["Si", 0.1667, 0.3333, 0.1889], ["Si", 0.3333, 0.6667, 0.1889], ["Si", 0.3333, 0.1667, 0.1889], ["Si", 0.5, 0.5, 0.1889], ["Si", 0.6667, 0.8333, 0.1889], ["Si", 0.5, 1.0, 0.1889], ["Si", 0.6667, 0.3333, 0.1889], ["Si", 0.8333, 0.6667, 0.1889], ["Si", 0.8333, 0.1667, 0.1889], ["C", 0.1667, 0.6667, 0.2007], ["C", 0.3333, 0.0, 0.2007], ["C", 0.1667, 0.1667, 0.2007], ["C", 0.3333, 0.5, 0.2007], ["C", 0.5, 0.8333, 0.2007], ["C", 0.5, 0.3333, 0.2007], ["C", 0.6667, 0.6667, 0.2007], ["C", 0.8333, 0.0, 0.2007], ["C", 0.6667, 0.1667, 0.2007], ["C", 0.8333, 0.5, 0.2007], ["C", 0.0, 0.8333, 0.2007], ["C", 0.0, 0.3333, 0.2007], ["H", 0.1667, 0.6667, 0.2208], ["H", 0.3333, 0.0, 0.2208], ["H", 0.1667, 0.1667, 0.2208], ["H", 0.3333, 0.5, 0.2208], ["H", 0.5, 0.8333, 0.2208], ["H", 0.5, 0.3333, 0.2208], ["H", 0.6667, 0.6667, 0.2208], ["H", 0.8333, 0.0, 0.2208], ["H", 0.6667, 0.1667, 0.2208], ["H", 0.8333, 0.5, 0.2208], ["H", 0.0, 0.8333, 0.2208], ["H", 0.0, 0.3333, 0.2208], ["O", 0.0069, 0.7953, 0.5826], ["O", 0.6444, 0.7425, 0.8346], ["O", 0.9868, 0.5206, 0.5457], ["O", 0.8508, 0.2636, 0.5937], ["O", 0.6517, 0.1621, 0.8775], ["Nb", 0.5092, 0.7947, 0.5674], ["O", 0.0248, 0.3675, 0.8649], ["O", 0.9774, 0.7207, 0.7877], ["O", 0.2496, 0.9571, 0.7967], ["O", 0.7191, 0.6998, 0.7607], ["O", 0.4778, 0.6683, 0.5899], ["O", 0.1801, 0.3848, 0.5935], ["O", 0.5043, 0.7439, 0.7344], ["O", 0.1972, 0.7143, 0.7303], ["O", 0.8174, 0.1699, 0.5449], ["O", 0.4143, 0.6651, 0.9265], ["Nb", 0.5653, 0.0166, 0.8509], ["Nb", 0.2758, 0.3105, 0.5732], ["O", 0.7458, 0.9091, 0.7899], ["O", 0.4589, 0.6173, 0.786], ["O", 0.1355, 0.8316, 0.9668], ["O", 0.5343, 0.1767, 0.8314], ["O", 0.0296, 0.0508, 0.9686], ["Nb", 0.4475, 0.9966, 0.7993], ["O", 0.9926, 0.5848, 0.687], ["Nb", 0.1797, 0.0079, 0.8832], ["O", 0.7215, 0.9696, 0.8587], ["O", 0.9353, 0.8717, 0.8213], ["Nb", 0.5339, 0.855, 0.9432], ["O", 0.7006, 0.9254, 0.926], ["Nb", 0.0243, 0.7556, 0.9351], ["O", 0.2415, 0.4686, 0.7243], ["O", 0.0539, 0.4518, 0.6384], ["O", 0.6381, 0.5916, 0.928], ["O", 0.158, 0.6645, 0.9308], ["O", 0.8486, 0.6734, 0.5435], ["O", 0.761, 0.5119, 0.5837], ["Nb", 0.1163, 0.9625, 0.565], ["O", 0.6339, 0.817, 0.9702], ["O", 0.2824, 0.3876, 0.9282], ["O", 0.8344, 0.6858, 0.9714], ["O", 0.0319, 0.377, 0.9304], ["O", 0.6581, 0.8195, 0.5448], ["Ge", 0.7014, 0.5351, 0.954], ["O", 0.9603, 0.12, 0.8356], ["O", 0.7309, 0.2701, 0.9267], ["O", 0.6905, 0.3719, 0.9687], ["O", 0.8597, 0.5382, 0.7442], ["O", 0.3459, 0.6864, 0.545], ["Nb", 0.5595, 0.1643, 0.907], ["O", 0.6569, 0.0322, 0.8191], ["O", 0.9746, 0.9633, 0.8795], ["Nb", 0.5746, 0.7666, 0.7695], ["O", 0.303, 0.6592, 0.6813], ["Nb", 0.577, 0.7407, 0.867], ["O", 0.5812, 0.1821, 0.7842], ["O", 0.3059, 0.1597, 0.5461], ["O", 0.1174, 0.8387, 0.9033], ["O", 0.392, 0.9003, 0.8309], ["O", 0.7157, 0.7749, 0.8904], ["O", 0.1791, 0.8589, 0.5437], ["Ge", 0.8764, 0.3383, 0.9478], ["O", 0.0001, 0.4915, 0.9694], ["O", 0.1959, 0.2116, 0.8745], ["O", 0.1821, 0.335, 0.5444], ["O", 0.8308, 0.4942, 0.8672], ["O", 0.5009, 0.4665, 0.5463], ["O", 0.1769, 0.3559, 0.9701], ["O", 0.3804, 0.0869, 0.8861], ["O", 0.3295, 0.1842, 0.9689], ["Nb", 0.0129, 0.1809, 0.8699], ["O", 0.8372, 0.359, 0.8203], ["Nb", 0.8044, 0.6029, 0.7732], ["O", 0.9204, 0.8546, 0.9288], ["O", 0.5696, 0.2244, 0.5842], ["Nb", 0.0267, 0.4152, 0.6036], ["Ge", 0.8505, 0.9312, 0.9068], ["O", 0.4874, 0.9861, 0.9219], ["Nb", 0.6757, 0.149, 0.5706], ["O", 0.0674, 0.6645, 0.8328], ["Ge", 0.6601, 0.3005, 0.8096], ["Nb", 0.7944, 0.9417, 0.8237], ["Nb", 0.1892, 0.1936, 0.9489], ["Nb", 0.2122, 0.5402, 0.9423], ["O", 0.462, 0.5392, 0.8791], ["O", 0.4658, 0.8295, 0.8707], ["O", 0.1719, 0.7667, 0.6459], ["Nb", 0.0059, 0.6628, 0.7203], ["O", 0.4737, 0.8813, 0.7772], ["O", 0.8359, 0.191, 0.9684], ["O", 0.521, 0.005, 0.5449], ["O", 0.0, 0.8184, 0.7179], ["O", 0.1726, 0.1217, 0.5876], ["O", 0.5306, 0.5007, 0.9701], ["Ge", 0.5958, 0.3946, 0.5693], ["Nb", 0.9478, 0.4756, 0.8478], ["O", 0.6622, 0.3231, 0.5435], ["O", 0.9138, 0.1218, 0.9016], ["Nb", 0.0926, 0.842, 0.8193], ["O", 0.0385, 0.5776, 0.591], ["O", 0.9971, 0.9912, 0.5436], ["Nb", 0.324, 0.6486, 0.7178], ["O", 0.1804, 0.0991, 0.9209], ["O", 0.6825, 0.4644, 0.7973], ["O", 0.4507, 0.3764, 0.5892], ["O", 0.4988, 0.3189, 0.9123], ["O", 0.6069, 0.9749, 0.5875], ["Ge", 0.9264, 0.6128, 0.5676], ["O", 0.8653, 0.566, 0.934], ["Nb", 0.4665, 0.4728, 0.9115], ["O", 0.5051, 0.9773, 0.9689], ["O", 0.1726, 0.9475, 0.8496], ["O", 0.3273, 0.6681, 0.9704], ["Nb", 0.1341, 0.615, 0.6622]]}, "structure_after_r2scan": {"lattice_angstrom": [[9.228, 5.328, 0.0], [-9.228, 5.328, 0.0], [0.0, 0.0, 53.311]], "sites_fractional": [["Si", 0.997, 0.5046, 0.5154], ["Si", 0.1704, 0.837, 0.5129], ["Si", 0.9976, 0.9982, 0.5124], ["Si", 0.1678, 0.3341, 0.5138], ["Si", 0.3341, 0.6688, 0.5143], ["Si", 0.3293, 0.1647, 0.5148], ["Si", 0.5011, 0.4936, 0.5153], ["Si", 0.6655, 0.83, 0.5138], ["Si", 0.5032, 0.001, 0.5138], ["Si", 0.6658, 0.3316, 0.5127], ["Si", 0.8354, 0.6661, 0.5135], ["Si", 0.8313, 0.1678, 0.5144], ["C", 0.1665, 0.6671, 0.5028], ["C", 0.3367, 0.0027, 0.5023], ["C", 0.1648, 0.1661, 0.5019], ["C", 0.3363, 0.5012, 0.5032], ["C", 0.5007, 0.8333, 0.502], ["C", 0.4973, 0.3293, 0.5023], ["C", 0.666, 0.6635, 0.5029], ["C", 0.8314, 0.9996, 0.5027], ["C", 0.6671, 0.1668, 0.5015], ["C", 0.832, 0.499, 0.5017], ["C", 0.0013, 0.8335, 0.5015], ["C", 0.0003, 0.3364, 0.5038], ["Si", 0.1664, 0.6664, 0.4671], ["Si", 0.3344, 0.0011, 0.4669], ["Si", 0.1666, 0.1665, 0.4667], ["Si", 0.3345, 0.5005, 0.4673], ["Si", 0.5, 0.8333, 0.4668], ["Si", 0.499, 0.3323, 0.4669], ["Si", 0.6659, 0.6654, 0.4671], ["Si", 0.8327, 0.9999, 0.4669], ["Si", 0.6666, 0.1665, 0.4666], ["Si", 0.8333, 0.4997, 0.4667], ["Si", 0.0002, 0.8331, 0.4665], ["Si", 0.9998, 0.3342, 0.4675], ["C", 0.1667, 0.5, 0.4551], ["C", 0.3333, 0.8333, 0.4551], ["C", 0.1667, 1.0, 0.4551], ["C", 0.3333, 0.3333, 0.4551], ["C", 0.5, 0.6667, 0.4551], ["C", 0.5, 0.1667, 0.4551], ["C", 0.6667, 0.5, 0.4551], ["C", 0.8333, 0.8333, 0.4551], ["C", 0.6667, 1.0, 0.4551], ["C", 0.8333, 0.3333, 0.4551], ["C", 0.0, 0.6667, 0.4551], ["C", 0.0, 0.1667, 0.4551], ["Si", 0.1667, 0.5, 0.4196], ["Si", 0.3333, 0.8333, 0.4196], ["Si", 0.1667, 1.0, 0.4196], ["Si", 0.3333, 0.3333, 0.4196], ["Si", 0.5, 0.6667, 0.4196], ["Si", 0.5, 0.1667, 0.4196], ["Si", 0.6667, 0.5, 0.4196], ["Si", 0.8333, 0.8333, 0.4196], ["Si", 0.6667, 1.0, 0.4196], ["Si", 0.8333, 0.3333, 0.4196], ["Si", 0.0, 0.6667, 0.4196], ["Si", 0.0, 0.1667, 0.4196], ["C", 0.1667, 0.6667, 0.4078], ["C", 0.3333, 0.0, 0.4078], ["C", 0.1667, 0.1667, 0.4078], ["C", 0.3333, 0.5, 0.4078], ["C", 0.5, 0.8333, 0.4078], ["C", 0.5, 0.3333, 0.4078], ["C", 0.6667, 0.6667, 0.4078], ["C", 0.8333, 0.0, 0.4078], ["C", 0.6667, 0.1667, 0.4078], ["C", 0.8333, 0.5, 0.4078], ["C", 0.0, 0.8333, 0.4078], ["C", 0.0, 0.3333, 0.4078], ["Si", 0.1667, 0.6667, 0.3723], ["Si", 0.3333, 0.0, 0.3723], ["Si", 0.1667, 0.1667, 0.3723], ["Si", 0.3333, 0.5, 0.3723], ["Si", 0.5, 0.8333, 0.3723], ["Si", 0.5, 0.3333, 0.3723], ["Si", 0.6667, 0.6667, 0.3723], ["Si", 0.8333, 0.0, 0.3723], ["Si", 0.6667, 0.1667, 0.3723], ["Si", 0.8333, 0.5, 0.3723], ["Si", 0.0, 0.8333, 0.3723], ["Si", 0.0, 0.3333, 0.3723], ["C", 1.0, 0.5, 0.3607], ["C", 0.1667, 0.8333, 0.3607], ["C", 0.0, 0.0, 0.3607], ["C", 0.1667, 0.3333, 0.3607], ["C", 0.3333, 0.6667, 0.3607], ["C", 0.3333, 0.1667, 0.3607], ["C", 0.5, 0.5, 0.3607], ["C", 0.6667, 0.8333, 0.3607], ["C", 0.5, 1.0, 0.3607], ["C", 0.6667, 0.3333, 0.3607], ["C", 0.8333, 0.6667, 0.3607], ["C", 0.8333, 0.1667, 0.3607], ["Si", 1.0, 0.5, 0.3251], ["Si", 0.1667, 0.8333, 0.3251], ["Si", 0.0, 0.0, 0.3251], ["Si", 0.1667, 0.3333, 0.3251], ["Si", 0.3333, 0.6667, 0.3251], ["Si", 0.3333, 0.1667, 0.3251], ["Si", 0.5, 0.5, 0.3251], ["Si", 0.6667, 0.8333, 0.3251], ["Si", 0.5, 1.0, 0.3251], ["Si", 0.6667, 0.3333, 0.3251], ["Si", 0.8333, 0.6667, 0.3251], ["Si", 0.8333, 0.1667, 0.3251], ["C", 0.1667, 0.6667, 0.3133], ["C", 0.3333, 0.0, 0.3133], ["C", 0.1667, 0.1667, 0.3133], ["C", 0.3333, 0.5, 0.3133], ["C", 0.5, 0.8333, 0.3133], ["C", 0.5, 0.3333, 0.3133], ["C", 0.6667, 0.6667, 0.3133], ["C", 0.8333, 0.0, 0.3133], ["C", 0.6667, 0.1667, 0.3133], ["C", 0.8333, 0.5, 0.3133], ["C", 0.0, 0.8333, 0.3133], ["C", 0.0, 0.3333, 0.3133], ["H", 0.1667, 0.6667, 0.2932], ["H", 0.3333, 0.0, 0.2932], ["H", 0.1667, 0.1667, 0.2932], ["H", 0.3333, 0.5, 0.2932], ["H", 0.5, 0.8333, 0.2932], ["H", 0.5, 0.3333, 0.2932], ["H", 0.6667, 0.6667, 0.2932], ["H", 0.8333, 0.0, 0.2932], ["H", 0.6667, 0.1667, 0.2932], ["H", 0.8333, 0.5, 0.2932], ["H", 0.0, 0.8333, 0.2932], ["H", 0.0, 0.3333, 0.2932], ["Si", 0.0008, 0.4977, 0.0008], ["Si", 0.1607, 0.8308, 0.9981], ["Si", 0.9994, 0.005, 0.9997], ["Si", 0.1671, 0.3357, 0.0009], ["Si", 0.3329, 0.6664, 0.0009], ["Si", 0.3326, 0.1667, 0.0001], ["Si", 0.504, 0.4992, 0.0003], ["Si", 0.6609, 0.8289, 0.0006], ["Si", 0.4998, 0.9926, 0.9987], ["Si", 0.6673, 0.3338, 0.0007], ["Si", 0.834, 0.6687, 0.0018], ["Si", 0.8325, 0.1721, 0.9986], ["C", 0.1654, 0.6677, 0.0113], ["C", 0.3317, 0.9973, 0.0097], ["C", 0.1671, 0.168, 0.0121], ["C", 0.336, 0.5005, 0.0117], ["C", 0.4977, 0.8308, 0.0129], ["C", 0.4995, 0.3308, 0.012], ["C", 0.667, 0.6665, 0.0127], ["C", 0.8304, 0.0015, 0.0102], ["C", 0.6638, 0.1651, 0.0109], ["C", 0.8345, 0.5002, 0.0123], ["C", 0.0001, 0.8372, 0.0113], ["C", 0.9996, 0.3321, 0.0125], ["Si", 0.1664, 0.6673, 0.047], ["Si", 0.3329, 0.999, 0.0464], ["Si", 0.1667, 0.1669, 0.0473], ["Si", 0.3342, 0.5002, 0.0472], ["Si", 0.4994, 0.8328, 0.0476], ["Si", 0.4997, 0.3324, 0.0473], ["Si", 0.6663, 0.6666, 0.0476], ["Si", 0.8328, 0.0006, 0.0466], ["Si", 0.6659, 0.1661, 0.0468], ["Si", 0.8336, 0.4997, 0.0475], ["Si", 0.0004, 0.8344, 0.0471], ["Si", 0.9996, 0.3326, 0.0474], ["C", 0.1667, 0.5, 0.0589], ["C", 0.3333, 0.8333, 0.0589], ["C", 0.1667, 1.0, 0.0589], ["C", 0.3333, 0.3333, 0.0589], ["C", 0.5, 0.6667, 0.0589], ["C", 0.5, 0.1667, 0.0589], ["C", 0.6667, 0.5, 0.0589], ["C", 0.8333, 0.8333, 0.0589], ["C", 0.6667, 1.0, 0.0589], ["C", 0.8333, 0.3333, 0.0589], ["C", 0.0, 0.6667, 0.0589], ["C", 0.0, 0.1667, 0.0589], ["Si", 0.1667, 0.5, 0.0945], ["Si", 0.3333, 0.8333, 0.0945], ["Si", 0.1667, 1.0, 0.0945], ["Si", 0.3333, 0.3333, 0.0945], ["Si", 0.5, 0.6667, 0.0945], ["Si", 0.5, 0.1667, 0.0945], ["Si", 0.6667, 0.5, 0.0945], ["Si", 0.8333, 0.8333, 0.0945], ["Si", 0.6667, 1.0, 0.0945], ["Si", 0.8333, 0.3333, 0.0945], ["Si", 0.0, 0.6667, 0.0945], ["Si", 0.0, 0.1667, 0.0945], ["C", 0.1667, 0.6667, 0.1063], ["C", 0.3333, 0.0, 0.1063], ["C", 0.1667, 0.1667, 0.1063], ["C", 0.3333, 0.5, 0.1063], ["C", 0.5, 0.8333, 0.1063], ["C", 0.5, 0.3333, 0.1063], ["C", 0.6667, 0.6667, 0.1063], ["C", 0.8333, 0.0, 0.1063], ["C", 0.6667, 0.1667, 0.1063], ["C", 0.8333, 0.5, 0.1063], ["C", 0.0, 0.8333, 0.1063], ["C", 0.0, 0.3333, 0.1063], ["Si", 0.1667, 0.6667, 0.1417], ["Si", 0.3333, 0.0, 0.1417], ["Si", 0.1667, 0.1667, 0.1417], ["Si", 0.3333, 0.5, 0.1417], ["Si", 0.5, 0.8333, 0.1417], ["Si", 0.5, 0.3333, 0.1417], ["Si", 0.6667, 0.6667, 0.1417], ["Si", 0.8333, 0.0, 0.1417], ["Si", 0.6667, 0.1667, 0.1417], ["Si", 0.8333, 0.5, 0.1417], ["Si", 0.0, 0.8333, 0.1417], ["Si", 0.0, 0.3333, 0.1417], ["C", 1.0, 0.5, 0.1534], ["C", 0.1667, 0.8333, 0.1534], ["C", 0.0, 0.0, 0.1534], ["C", 0.1667, 0.3333, 0.1534], ["C", 0.3333, 0.6667, 0.1534], ["C", 0.3333, 0.1667, 0.1534], ["C", 0.5, 0.5, 0.1534], ["C", 0.6667, 0.8333, 0.1534], ["C", 0.5, 1.0, 0.1534], ["C", 0.6667, 0.3333, 0.1534], ["C", 0.8333, 0.6667, 0.1534], ["C", 0.8333, 0.1667, 0.1534], ["Si", 1.0, 0.5, 0.1889], ["Si", 0.1667, 0.8333, 0.1889], ["Si", 0.0, 0.0, 0.1889], ["Si", 0.1667, 0.3333, 0.1889], ["Si", 0.3333, 0.6667, 0.1889], ["Si", 0.3333, 0.1667, 0.1889], ["Si", 0.5, 0.5, 0.1889], ["Si", 0.6667, 0.8333, 0.1889], ["Si", 0.5, 1.0, 0.1889], ["Si", 0.6667, 0.3333, 0.1889], ["Si", 0.8333, 0.6667, 0.1889], ["Si", 0.8333, 0.1667, 0.1889], ["C", 0.1667, 0.6667, 0.2007], ["C", 0.3333, 0.0, 0.2007], ["C", 0.1667, 0.1667, 0.2007], ["C", 0.3333, 0.5, 0.2007], ["C", 0.5, 0.8333, 0.2007], ["C", 0.5, 0.3333, 0.2007], ["C", 0.6667, 0.6667, 0.2007], ["C", 0.8333, 0.0, 0.2007], ["C", 0.6667, 0.1667, 0.2007], ["C", 0.8333, 0.5, 0.2007], ["C", 0.0, 0.8333, 0.2007], ["C", 0.0, 0.3333, 0.2007], ["H", 0.1667, 0.6667, 0.2208], ["H", 0.3333, 0.0, 0.2208], ["H", 0.1667, 0.1667, 0.2208], ["H", 0.3333, 0.5, 0.2208], ["H", 0.5, 0.8333, 0.2208], ["H", 0.5, 0.3333, 0.2208], ["H", 0.6667, 0.6667, 0.2208], ["H", 0.8333, 0.0, 0.2208], ["H", 0.6667, 0.1667, 0.2208], ["H", 0.8333, 0.5, 0.2208], ["H", 0.0, 0.8333, 0.2208], ["H", 0.0, 0.3333, 0.2208], ["O", 0.0089, 0.7939, 0.5822], ["O", 0.6241, 0.6871, 0.8356], ["O", 0.9889, 0.5217, 0.546], ["O", 0.8468, 0.2556, 0.5925], ["O", 0.63, 0.1077, 0.878], ["Nb", 0.5078, 0.79, 0.5671], ["O", 0.996, 0.3089, 0.8657], ["O", 0.9389, 0.6383, 0.791], ["O", 0.2183, 0.8814, 0.7981], ["O", 0.6931, 0.6298, 0.7623], ["O", 0.4797, 0.6621, 0.589], ["O", 0.1807, 0.3843, 0.593], ["O", 0.4699, 0.6503, 0.7372], ["O", 0.146, 0.5607, 0.7377], ["O", 0.8139, 0.1652, 0.5448], ["O", 0.4001, 0.6225, 0.9277], ["Nb", 0.5389, 0.9578, 0.8527], ["Nb", 0.2781, 0.3116, 0.5727], ["O", 0.7184, 0.8469, 0.7905], ["O", 0.4402, 0.5482, 0.7896], ["O", 0.1338, 0.8203, 0.9672], ["O", 0.4989, 0.1075, 0.8328], ["O", 0.0162, 0.0312, 0.9689], ["Nb", 0.4182, 0.9235, 0.8008], ["O", 0.9598, 0.5001, 0.6918], ["Nb", 0.1627, 0.9634, 0.8831], ["O", 0.6988, 0.9149, 0.8595], ["O", 0.9116, 0.8152, 0.8218], ["Nb", 0.5168, 0.8226, 0.9447], ["O", 0.6744, 0.8751, 0.925], ["Nb", 0.0193, 0.7253, 0.9373], ["O", 0.2422, 0.3474, 0.7308], ["O", 0.0328, 0.4114, 0.6386], ["O", 0.6299, 0.5474, 0.9267], ["O", 0.1564, 0.6475, 0.9318], ["O", 0.8434, 0.6673, 0.5437], ["O", 0.7597, 0.5096, 0.584], ["Nb", 0.119, 0.9635, 0.5648], ["O", 0.6334, 0.8051, 0.9706], ["O", 0.2565, 0.3486, 0.9273], ["O", 0.8327, 0.6656, 0.9709], ["O", 0.0163, 0.3651, 0.9303], ["O", 0.6578, 0.8176, 0.5447], ["Ge", 0.6919, 0.5139, 0.9548], ["O", 0.9329, 0.0623, 0.8359], ["O", 0.711, 0.2396, 0.9263], ["O", 0.6838, 0.354, 0.9692], ["O", 0.8136, 0.44, 0.7485], ["O", 0.3434, 0.6824, 0.545], ["Nb", 0.543, 0.1268, 0.9074], ["O", 0.6263, 0.9686, 0.82], ["O", 0.9529, 0.9135, 0.8802], ["Nb", 0.5468, 0.694, 0.7714], ["O", 0.2535, 0.5243, 0.6873], ["Nb", 0.558, 0.6889, 0.8681], ["O", 0.5485, 0.1093, 0.7855], ["O", 0.3056, 0.157, 0.5459], ["O", 0.1038, 0.8034, 0.905], ["O", 0.3649, 0.8327, 0.8327], ["O", 0.6982, 0.7239, 0.8908], ["O", 0.1791, 0.8582, 0.5436], ["Ge", 0.8609, 0.343, 0.9474], ["O", 0.0065, 0.488, 0.9701], ["O", 0.1747, 0.1597, 0.8735], ["O", 0.1794, 0.3311, 0.5443], ["O", 0.79, 0.4221, 0.8685], ["O", 0.4967, 0.4618, 0.5464], ["O", 0.1726, 0.342, 0.97], ["O", 0.3624, 0.0429, 0.8859], ["O", 0.3227, 0.1719, 0.9687], ["Nb", 0.9893, 0.1256, 0.8702], ["O", 0.803, 0.2932, 0.8212], ["Nb", 0.7675, 0.5249, 0.7757], ["O", 0.9029, 0.811, 0.9298], ["O", 0.5665, 0.2201, 0.5839], ["Nb", 0.0205, 0.4036, 0.6031], ["Ge", 0.8298, 0.883, 0.9077], ["O", 0.4703, 0.9501, 0.9226], ["Nb", 0.6695, 0.1415, 0.5699], ["O", 0.0326, 0.6004, 0.8359], ["Ge", 0.6242, 0.2296, 0.8109], ["Nb", 0.7687, 0.8841, 0.8241], ["Nb", 0.1747, 0.1645, 0.9485], ["Nb", 0.1991, 0.511, 0.9431], ["O", 0.4404, 0.4884, 0.8798], ["O", 0.4457, 0.7763, 0.8732], ["O", 0.183, 0.7085, 0.6577], ["Nb", 0.9749, 0.556, 0.7264], ["O", 0.4414, 0.8041, 0.7792], ["O", 0.8329, 0.1959, 0.9683], ["O", 0.5168, 0.0018, 0.5446], ["O", 0.0017, 0.7274, 0.7284], ["O", 0.1734, 0.1228, 0.5872], ["O", 0.5276, 0.493, 0.9701], ["Ge", 0.5954, 0.3917, 0.5694], ["Nb", 0.9111, 0.4091, 0.8491], ["O", 0.662, 0.3212, 0.5437], ["O", 0.8975, 0.0749, 0.9025], ["Nb", 0.0618, 0.7756, 0.8209], ["O", 0.0319, 0.569, 0.5923], ["O", 0.9961, 0.9883, 0.5437], ["Nb", 0.287, 0.5198, 0.7231], ["O", 0.1644, 0.0605, 0.9219], ["O", 0.6371, 0.3908, 0.7995], ["O", 0.4514, 0.3752, 0.5893], ["O", 0.4684, 0.2729, 0.9129], ["O", 0.601, 0.9685, 0.5874], ["Ge", 0.9255, 0.6112, 0.5678], ["O", 0.8595, 0.5229, 0.9359], ["Nb", 0.4468, 0.4328, 0.9126], ["O", 0.5038, 0.9637, 0.9689], ["O", 0.1462, 0.8859, 0.8506], ["O", 0.3294, 0.6618, 0.97], ["Nb", 0.1083, 0.5346, 0.6679]]}, "definitions": "The barrier for holes is the channel's valence edge less the insulator's, and that for electrons is the insulator's conduction edge less the channel's. By our own rule, the glass's valence edge passes over one filled level for every 20 anions, which in oxides usually puts it 0.2 to 0.7 eV under the highest, and with nitrogen can put it further. Its conduction edge passes over up to as many empty levels that are spread over fewer than ten atoms.", "run_times": ["r²SCAN and HSE06 on the channel's crystal (8 atoms): 8 s on 16 vCPUs (Intel Xeon).", "melt, quench and vibrations of the glass with PET-MAD, 6 runs (102 atoms): 1,101 to 1,796 s each on 4 vCPUs (AMD EPYC, Intel Xeon).", "r²SCAN relaxation of the glass in the DFT code, 6 runs (102 atoms): 315 to 978 s each on 16 vCPUs (AMD EPYC, Intel Xeon).", "levels of the glass in the DFT code, once with HSE06 and twice with dielectric-dependent PBE0, 6 runs (102 atoms): 487 to 1,802 s each on 16 vCPUs (Intel Xeon).", "melt and quench of the insulator on the channel with PET-MAD, 10 runs (282 atoms): 559 to 1,626 s each on 16 vCPUs (AMD EPYC, Intel Xeon).", "r²SCAN relaxation of the stack in the DFT code, 10 runs (378 atoms): 325 to 1,506 s each on 16 vCPUs (Intel Xeon)."]}